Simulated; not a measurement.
{"series": "Ions by the loss of F from NbFₙCl2, in the gas", "what_changes": "the number of F ligands, n", "about": "These values are gathered from the members' own records, and the series may have further members that aren't given here. A pair of members is compared in the methods that have both. The methods disagree on it if two put it in opposite orders, each by more than any stated margin, and it's otherwise too close to tell if one is within that margin. Signs are counted likewise. A percentage is null where the mean size is within the margin. Agreement between methods doesn't show that they're right.", "quantities": [{"quantity": "the threshold at 0 K of dissociative attachment, with the electron on what is lost, in eV", "methods_and_checks": ["A threshold is the least energy that an electron has to bring for the parts at rest, with no barrier or resonance calculated, and a negative one means that the step gives out energy. Single points in PySCF, in a triple-zeta basis with diffuse functions (quadruple zeta for CCSD(T)), on ωB97X-D3(BJ) structures, with a shared spin–orbit shift and, unless the value is vertical, zero-point energy. A member may never have been made. Each ion has the lowest form that any start reached. Other isomers weren't searched for, and may lie lower. Thresholds of attachment aren't checked against measurements."], "members": [{"member": "e⁻ + NbFCl2 → NbCl2 + F⁻", "ωB97M-V": 2.53, "PBE0-D3(BJ)": 2.51, "r²SCAN-D4": 2.6, "B2GP-PLYP-D3(BJ)": 2.46, "CCSD(T)": 2.46}, {"member": "e⁻ + NbF2Cl2 → NbFCl2 + F⁻", "ωB97M-V": 2.2, "PBE0-D3(BJ)": 2.25, "r²SCAN-D4": 2.4, "B2GP-PLYP-D3(BJ)": 2.22, "CCSD(T)": 2.21}, {"member": "e⁻ + NbF3Cl2 → NbF2Cl2 + F⁻", "ωB97M-V": 1.44, "PBE0-D3(BJ)": 1.52, "r²SCAN-D4": 1.84, "B2GP-PLYP-D3(BJ)": 1.54, "CCSD(T)": 1.56}], "agreement": {"margin": 0.05, "all methods": {"on_each_member's_sign": {"agree": 3, "disagree": 0}, "on_each_pair's_order": {"agree": 3, "disagree": 0}}, "PBE0-D3(BJ) against ωB97M-V": {"on_each_member's_sign": {"agree": 3, "disagree": 0}, "on_each_pair's_order": {"agree": 3, "disagree": 0}, "mean_difference": 0.0367, "mean_absolute_difference_as_percent_of_the_mean_size": 2.4, "mean_absolute_difference_in_changes_between_members_as_percent_of_their_mean_size": 9.2}, "r²SCAN-D4 against ωB97M-V": {"on_each_member's_sign": {"agree": 3, "disagree": 0}, "on_each_pair's_order": {"agree": 3, "disagree": 0}, "mean_difference": 0.223, "mean_absolute_difference_as_percent_of_the_mean_size": 10.9, "mean_absolute_difference_in_changes_between_members_as_percent_of_their_mean_size": 30.3}, "B2GP-PLYP-D3(BJ) against ωB97M-V": {"on_each_member's_sign": {"agree": 3, "disagree": 0}, "on_each_pair's_order": {"agree": 3, "disagree": 0}, "mean_difference": 0.0167, "mean_absolute_difference_as_percent_of_the_mean_size": 3.1, "mean_absolute_difference_in_changes_between_members_as_percent_of_their_mean_size": 15.6}, "CCSD(T) against ωB97M-V": {"on_each_member's_sign": {"agree": 3, "disagree": 0}, "on_each_pair's_order": {"agree": 3, "disagree": 0}, "mean_difference": 0.02, "mean_absolute_difference_as_percent_of_the_mean_size": 3.2, "mean_absolute_difference_in_changes_between_members_as_percent_of_their_mean_size": 17.4}}}, {"quantity": "the threshold at 0 K of dissociative ionisation, in eV", "methods_and_checks": ["A threshold is the least energy that an electron has to bring for the parts at rest, with no barrier or resonance calculated, and a negative one means that the step gives out energy. Single points in PySCF, in a triple-zeta basis with diffuse functions (quadruple zeta for CCSD(T)), on ωB97X-D3(BJ) structures, with a shared spin–orbit shift and, unless the value is vertical, zero-point energy. A member may never have been made. Each ion has the lowest form that any start reached. Other isomers weren't searched for, and may lie lower. The check that follows covers only the members that are marked as within it. On 16 measured thresholds of dissociative ionisation (of halomethanes, three hydrides and three carbonyls), ωB97M-V is off by a mean of 0.25 eV (2.1%), which passes the limit of 3% that was set beforehand, as do its trends."], "members": [{"member": "e⁻ + NbFCl2 → NbCl2⁺ + F + 2 e⁻", "ωB97M-V": 13.9, "PBE0-D3(BJ)": 13.77, "r²SCAN-D4": 13.89, "B2GP-PLYP-D3(BJ)": 13.84, "CCSD(T)": 13.94}, {"member": "e⁻ + NbF2Cl2 → NbFCl2⁺ + F + 2 e⁻", "ωB97M-V": 13.81, "PBE0-D3(BJ)": 13.67, "r²SCAN-D4": 13.73, "B2GP-PLYP-D3(BJ)": 13.7, "CCSD(T)": 13.74}, {"member": "e⁻ + NbF3Cl2 → NbF2Cl2⁺ + F + 2 e⁻", "ωB97M-V": 12.92, "PBE0-D3(BJ)": 12.77, "r²SCAN-D4": 12.94, "B2GP-PLYP-D3(BJ)": 12.84, "CCSD(T)": 12.92}], "agreement": {"margin": 0.05, "all methods": {"on_each_member's_sign": {"agree": 3, "disagree": 0}, "on_each_pair's_order": {"agree": 3, "disagree": 0}}, "PBE0-D3(BJ) against ωB97M-V": {"on_each_member's_sign": {"agree": 3, "disagree": 0}, "on_each_pair's_order": {"agree": 3, "disagree": 0}, "mean_difference": -0.14, "mean_absolute_difference_as_percent_of_the_mean_size": 1.0, "mean_absolute_difference_in_changes_between_members_as_percent_of_their_mean_size": 2.0}, "r²SCAN-D4 against ωB97M-V": {"on_each_member's_sign": {"agree": 3, "disagree": 0}, "on_each_pair's_order": {"agree": 3, "disagree": 0}, "mean_difference": -0.0233, "mean_absolute_difference_as_percent_of_the_mean_size": 0.3, "mean_absolute_difference_in_changes_between_members_as_percent_of_their_mean_size": 10.2}, "B2GP-PLYP-D3(BJ) against ωB97M-V": {"on_each_member's_sign": {"agree": 3, "disagree": 0}, "on_each_pair's_order": {"agree": 3, "disagree": 0}, "mean_difference": -0.0833, "mean_absolute_difference_as_percent_of_the_mean_size": 0.6, "mean_absolute_difference_in_changes_between_members_as_percent_of_their_mean_size": 5.1}, "CCSD(T) against ωB97M-V": {"on_each_member's_sign": {"agree": 3, "disagree": 0}, "on_each_pair's_order": {"agree": 3, "disagree": 0}, "mean_difference": -0.01, "mean_absolute_difference_as_percent_of_the_mean_size": 0.3, "mean_absolute_difference_in_changes_between_members_as_percent_of_their_mean_size": 11.2}}}, {"quantity": "the threshold at 0 K of dissociative attachment, with the electron on what remains, in eV", "methods_and_checks": ["A threshold is the least energy that an electron has to bring for the parts at rest, with no barrier or resonance calculated, and a negative one means that the step gives out energy. Single points in PySCF, in a triple-zeta basis with diffuse functions (quadruple zeta for CCSD(T)), on ωB97X-D3(BJ) structures, with a shared spin–orbit shift and, unless the value is vertical, zero-point energy. A member may never have been made. Each ion has the lowest form that any start reached. Other isomers weren't searched for, and may lie lower. Thresholds of attachment aren't checked against measurements."], "members": [{"member": "e⁻ + NbFCl2 → NbCl2⁻ + F", "note": "The methods disagree on the spin of NbCl2⁻: the quintet is lower in PBE0-D3(BJ) and r²SCAN-D4, by up to 0.48 eV. The relaxed NbCl2⁻ is taken as the triplet in every method. The methods disagree on the spin of NbCl2⁻: the singlet is lower in r²SCAN-D4, by up to 0.03 eV. The relaxed NbCl2⁻ is taken as the triplet in every method.", "ωB97M-V": 4.4, "PBE0-D3(BJ)": 4.64, "r²SCAN-D4": 4.95, "B2GP-PLYP-D3(BJ)": 4.51, "CCSD(T)": 4.43}, {"member": "e⁻ + NbF2Cl2 → NbFCl2⁻ + F", "ωB97M-V": 3.8, "PBE0-D3(BJ)": 3.75, "r²SCAN-D4": 4.04, "B2GP-PLYP-D3(BJ)": 3.91, "CCSD(T)": 3.85}, {"member": "e⁻ + NbF3Cl2 → NbF2Cl2⁻ + F", "note": "CCSD(T) is unsure, since its triples move it by 0.64 eV for this value. The singlet of NbF2Cl2⁻ lies too close to its triplet to be sure of its spin.", "ωB97M-V": 2.77, "PBE0-D3(BJ)": 2.86, "r²SCAN-D4": 3.39, "B2GP-PLYP-D3(BJ)": 3.01, "CCSD(T)": 2.97}], "agreement": {"margin": 0.05, "all methods": {"on_each_member's_sign": {"agree": 3, "disagree": 0}, "on_each_pair's_order": {"agree": 3, "disagree": 0}}, "PBE0-D3(BJ) against ωB97M-V": {"on_each_member's_sign": {"agree": 3, "disagree": 0}, "on_each_pair's_order": {"agree": 3, "disagree": 0}, "mean_difference": 0.0933, "mean_absolute_difference_as_percent_of_the_mean_size": 3.5, "mean_absolute_difference_in_changes_between_members_as_percent_of_their_mean_size": 17.8}, "r²SCAN-D4 against ωB97M-V": {"on_each_member's_sign": {"agree": 3, "disagree": 0}, "on_each_pair's_order": {"agree": 3, "disagree": 0}, "mean_difference": 0.47, "mean_absolute_difference_as_percent_of_the_mean_size": 12.9, "mean_absolute_difference_in_changes_between_members_as_percent_of_their_mean_size": 23.3}, "B2GP-PLYP-D3(BJ) against ωB97M-V": {"on_each_member's_sign": {"agree": 3, "disagree": 0}, "on_each_pair's_order": {"agree": 3, "disagree": 0}, "mean_difference": 0.153, "mean_absolute_difference_as_percent_of_the_mean_size": 4.2, "mean_absolute_difference_in_changes_between_members_as_percent_of_their_mean_size": 8.0}, "CCSD(T) against ωB97M-V": {"on_each_member's_sign": {"agree": 3, "disagree": 0}, "on_each_pair's_order": {"agree": 3, "disagree": 0}, "mean_difference": 0.0933, "mean_absolute_difference_as_percent_of_the_mean_size": 2.6, "mean_absolute_difference_in_changes_between_members_as_percent_of_their_mean_size": 10.4}}}]}